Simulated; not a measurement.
{"formula": "RbPbYO3", "space_group": "P2_1/m", "property": "refractive index and optical absorption", "method": {"name": "r²SCAN+rVV10 by independent particles, moved to HSE06's gap, without excitons, local fields, phonons or spin–orbit coupling", "program": "dft", "known_error": "In our tests on 54 crystals with direct gaps over 1.2 eV, it missed the refractive index measured below the gap by 3% on average, while Abbe numbers were about a quarter too high, and absorption near the edge was often only half the measured."}, "notes": ["If p, d or f levels of Pb form a band edge, spin–orbit coupling mixes them, which can brighten a weak or forbidden transition, though not one that parity forbids, and can shrink the spread between polarisations.", "The onsets share the error of HSE06's gap. In our tests on 150 semiconductors to which it gave 1 to 4 eV, HSE06 missed the measured gap by 0.3 eV on average, and was up to about 1 eV too narrow in ionic ones.", "Coordinates of k are in the reciprocal axes of the conventional cell.", "The remaining notes are on the crystal's structure and ground state.", "The gap in r²SCAN+rVV10 is typically 20 to 30% too narrow, by our tests.", "With spin–orbit coupling a gap in r²SCAN+rVV10 is usually too narrow, so it needn't be nearer the real one than the gap without."], "caution": "Some of these results are doubtful; see the notes after them.", "values": {"refractive_index_at_long_wavelengths": 2.04, "electronic_permittivity": 4.14, "refractive_index_at_589_nm": 2.1, "refractive_index_at_589_nm_by_polarisation": {"at 15° from a": 2.03, "at 18° from c": 2.12, "along b": 2.15}, "birefringence_at_long_wavelengths": 0.103, "birefringence_at_589_nm": 0.114, "abbe_number": 22, "onset_of_direct_absorption_at_1_per_μm_eV": 4.09, "onset_above_band_gap_eV": 0.15, "onset_of_direct_absorption_at_10_per_μm_eV": 4.53, "direct_absorption_at_589_nm_per_μm": 0, "efficiency_of_an_ideal_solar_cell_0.5_μm_thick_by_direct_absorption_percent": 0.0}, "structure": {"cell": {"a": 7.021, "b": 3.496, "c": 8.876, "beta": 92.68}, "sites": [["Rb", "2e", 0.0953, 0.25, 0.177], ["Pb", "2e", 0.7398, 0.25, 0.469], ["Y", "2e", 0.419, 0.25, 0.8444], ["O", "2e", 0.1608, 0.25, 0.6776], ["O", "2e", 0.4885, 0.25, 0.3061], ["O", "2e", 0.6769, 0.25, 0.0101]], "relaxed_in": "r²SCAN+rVV10", "starting_structure": "a calculated one from the Alexandria database"}, "ground_state": {"method": "r²SCAN+rVV10", "program": "dft", "energy_above_hull_meV_per_atom": 40, "magnetic_order": "none"}, "notes_on_the_results": {"notes": ["Every transition is moved up by 0.75 eV, which makes the least direct gap 3.98 eV, as in HSE06. The band gap in HSE06 is 3.94 eV, and without phonons nothing is absorbed between the two.", "The transition across r²SCAN+rVV10's least direct gap, at a point near k = (0.09, 0, 0.47), is weak: its Kane energy 2|p|²/m is 0.55 eV, as a mean over polarisations. The first transition at that point whose mean Kane energy is 1 eV or more lies 0.16 eV higher.", "Some polarisation reaches 1 per μm at 4.00 eV, and at 4.48 eV all of them do, a spread of 0.48 eV. The first polarisation lies along c and the last along b, 90° apart.", "Up to 11 eV, the mean ε₂, smoothed by 0.1 eV, has a peak of 5.3 at 6.7 eV.", "Spin–orbit coupling, which is left out, narrows the least direct gap by 0.10 eV, and may move the onsets by as much."]}, "run_times": {"this_property": ["HSE06 single point with band energies (12 atoms, 30 k-points, bands at 9 k-points): 27 s on 16 vCPUs (Intel Xeon).", "r²SCAN+rVV10 single point with independent-particle optics (12 atoms, 84 k-points, 42-point k-mesh for the optics, 106 bands, k·p interpolation between the k-points): 79 s on 4 vCPUs (Intel Xeon).", "r²SCAN+rVV10 single point with independent-particle optics (12 atoms, 84 k-points, 1 k-point for the optics, 32 empty bands): 41 s on 4 vCPUs (Intel Xeon).", "Together these used 15 vCPU-minutes."]}}